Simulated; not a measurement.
{"formula": "SrMg5P4", "space_group": "P-3m1", "property": "surface energy and band edges", "of": {"face": "(1 0 -1 2)", "termination": "Mg, with Mg at 0.20 Å and P at 0.72 Å beneath it as cut"}, "method": {"name": "r²SCAN on a slab, with HSE06 for the band edges that are marked so", "program": "dft", "known_error": "In our tests on ten faces, ionisation energies were on average 0.4 eV off in HSE06 and 0.8 in r²SCAN, and up to 1.1 and 1.7 too low (MgO), and seven faces' affinities 0.3 and 0.4 eV off on average, and up to 0.9 and 1.2; the surface energy is untested."}, "notes": ["The cut breaks 9.1 Mg–P (2.55 to 2.88 Å) and 3.0 Sr–P (3.12 Å) bonds per nm², for the two new faces together.", "The slab is bare and stoichiometric. A learned potential (PET-OMat) chose its cut and starting positions, from which r²SCAN relaxed it, with its middle held. A reconstruction may have been missed.", "The remaining notes are on the crystal's structure and ground state.", "The gap in r²SCAN is typically 20 to 30% too narrow, by our tests."], "values": {"surface_energy_J_per_m2": 0.62, "ionisation_energy_eV": 3.8, "electron_affinity_eV": 2.19, "ionisation_energy_hse06_eV": 4.0, "electron_affinity_hse06_eV": 2.1, "gap_at_face_eV": 1.61, "tensile_surface_stress_averaged_over_directions_N_per_m": 0.7, "outer_atoms_move_out_from_slab_middle_A": {"Mg": -0.27}}, "structure": {"cell": {"a": 4.221, "c": 13.795}, "sites": [["Sr", "1a", 0, 0, 0], ["Mg", "1b", 0, 0, 0.5], ["Mg", "2d", "1/3", "2/3", 0.1974], ["Mg", "2d", "1/3", "2/3", 0.666], ["P", "2d", "1/3", "2/3", 0.3894], ["P", "2d", "1/3", "2/3", 0.8585]], "relaxed_in": "r²SCAN", "starting_structure": "a calculated one, made by putting other elements into a structure from the Materials Project or the Crystallography Open Database and relaxing it with the learned potential PET-OMat", "slab": {"atoms": 60, "thickness_A": 19.4, "surface_cell": {"a": 4.22, "b": 15.61, "gamma": 90.0}}}, "ground_state": {"method": "r²SCAN", "program": "dft", "energy_above_hull_meV_per_atom": 25, "magnetic_order": "none"}, "run_times": {"this_property": ["The learned potential PET-OMat, first guess at the structure, which DFT may not use (10 atoms): 7 s on 4 vCPUs (Intel Xeon).", "The learned potential PET-OMat, screening and relaxations of candidate slabs, 3 runs (at most 128 atoms): from 18 s (1 face) to 4.9 min (13 faces) on 16 vCPUs, summing to 5.9 min.", "r²SCAN relaxation in a fixed cell, 8 runs (cell with vacuum): from 16 s (20 atoms, 12 k-points, 4 steps) to 1.7 min (100 atoms, 4 k-points, 5 steps) on 16 vCPUs (Intel Xeon), summing to 6.4 min.", "r²SCAN single point, 8 runs (cell with vacuum): from 13 s (30 atoms, 10 k-points) to 1.8 min (100 atoms, 6 k-points) on 16 vCPUs (Intel Xeon), summing to 5.0 min.", "r²SCAN single point, 8 runs: from 15 s (10 atoms, 70 k-points) to 36 s (40 atoms, 3 k-points, cell with vacuum) on 4 vCPUs (Intel Xeon), summing to 2.9 min.", "r²SCAN single point with band energies, 4 runs (cell with vacuum): from 49 s (50 atoms, 10 k-points, bands at 21 k-points) to 2.9 min (100 atoms, 6 k-points, bands at 17 k-points) on 16 vCPUs (Intel Xeon), summing to 6.0 min.", "r²SCAN single point with band energies, 2 runs (10 atoms, bands at 1 k-point): 7 s (36 k-points) and 8 s (72 k-points) on 4 vCPUs (Intel Xeon).", "HSE06 single point (10 atoms, 72 k-points): 11 s on 16 vCPUs (AMD EPYC).", "HSE06 single point, 4 runs (cell with vacuum): from 24 s (20 atoms, 6 k-points) to 2.6 min (60 atoms, 2 k-points) on 16 vCPUs (Intel Xeon), summing to 4.9 min.", "Together these used 7.8 vCPU-hours.", "These runs were for 4 cuts of its faces together."]}}